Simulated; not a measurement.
{"formula": "Sr2Cu3AuGe4", "space_group": "P-4m2", "property": "plasma frequency and Fermi velocity", "method": {"name": "r²SCAN", "program": "The DFT code and BoltzTraP2 26.3.1", "known_error": "In our tests on 28 metals, its plasma frequencies missed the measured ones by 13% in the median and were mostly too high, most of all in the magnets Fe and FeSn, at 1.7 and 2.6 times the measured."}, "notes": ["BoltzTraP2 interpolated the bands from 1768 irreducible k-points. The sums over the Fermi surface are at 300 K, without spin–orbit coupling. The plasma frequency is Drude's, unscreened. All electrons are taken to have one mean free path λ, which isn't calculated. Correlations that make electrons heavier are left out."], "values": {"plasma_frequency_eV": 5.59, "rms_fermi_velocity_1e5_m_per_s": 7.88, "resistivity_times_mean_free_path_1e-16_ohm_m2": 12.8, "lowest_plasma_frequency_eV": 4.64, "highest_plasma_frequency_eV": 6.02, "resistivity_times_mean_free_path_along_best_axis_1e-16_ohm_m2": 11.1, "resistivity_times_mean_free_path_along_worst_axis_1e-16_ohm_m2": 18.5}, "structure": {"cell": {"a": 4.309, "c": 10.298}, "sites": [["Sr", "2g", 0, 0.5, 0.2516], ["Cu", "1a", 0, 0, 0], ["Cu", "2g", 0, 0.5, 0.6239], ["Au", "1b", 0.5, 0.5, 0], ["Ge", "1c", 0.5, 0.5, 0.5], ["Ge", "1d", 0, 0, 0.5], ["Ge", "2g", 0, 0.5, 0.8631]], "relaxed_in": "r²SCAN", "starting_structure": "a calculated one from the Alexandria database"}, "ground_state": {"method": "r²SCAN", "program": "dft", "energy_above_hull_meV_per_atom": 53, "magnetic_order": "none"}, "notes_on_the_results": {"notes": ["The plasma frequency is 6.02 eV in the ab plane and 4.64 along c, with a root mean square of 5.59. On their own k-mesh, these sums have 0.37 states per eV and atom at the Fermi level.", "The resistivity times λ is 11.1 × 10⁻¹⁶ Ω m² in the ab plane and 18.5 along c, with a harmonic mean of 12.8."]}, "run_times": {"this_property": ["r²SCAN single point with band energies (10 atoms, 256 k-points, bands at 50 k-points): 34 s on 4 vCPUs (AMD EPYC).", "r²SCAN single point with band energies, 9 runs (10 atoms, 256 k-points): from 18 s (bands at 126 k-points) to 40 s (bands at 884 k-points) on 16 vCPUs (AMD EPYC), summing to 4.8 min.", "BoltzTraP2, band interpolation and Boltzmann transport, 5 runs (10 atoms, 5 bands): from 6 s (50 irreducible k-points) to 23 s (1,768 irreducible k-points) on 4 vCPUs (AMD EPYC), summing to 51 s.", "Together these used 83 vCPU-minutes."]}}